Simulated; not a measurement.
{"formula": "KGa2Cl7", "space_group": "Pna2_1", "property": "lattice thermal conductivity", "of": {"temperature_K": 600}, "method": {"name": "the phonons' Boltzmann equation with three-phonon, four-phonon and isotope scattering, and wave-like tunnelling between branches, on forces from r²SCAN+rVV10", "program": "The DFT code, phono3py 4.13 and FourPhonon 1.3, with our own scripts for the force constants", "known_error": "In our tests near 300 K, some in PBEsol, crystals that were too anharmonic for this method or had imaginary modes came out at 0.3 to 4 times the measured value."}, "notes": ["The crystal is taken as perfectly ordered, and any mixing of its elements on one kind of site, as in a solid solution, would usually lower the conductivity, and greatly if their masses differ widely.", "An element's sites are numbered in the order in which the structure lists them.", "Wavevectors q are in the reciprocal axes of the conventional cell.", "The remaining notes are on the crystal's structure and ground state.", "The gap of a halide in r²SCAN+rVV10 is typically 25 to 35% too narrow, by our tests."], "caution": "Some of these results are doubtful; see the notes after them.", "values": {"conductivity_W_per_m_K": null}, "structure": {"cell": {"a": 11.636, "b": 8.72, "c": 10.643}, "sites": [["K", "4a", 0.1151, 0.1197, 0], ["Ga", "4a", 0.1114, 0.6196, 0.1395], ["Ga", "4a", 0.1748, 0.0719, 0.3828], ["Cl", "4a", 0.0054, 0.8102, 0.1979], ["Cl", "4a", 0.0102, 0.1683, 0.3335], ["Cl", "4a", 0.0261, 0.4628, 0.0145], ["Cl", "4a", 0.1604, 0.8665, 0.4968], ["Cl", "4a", 0.2084, 0.5103, 0.2863], ["Cl", "4a", 0.2091, 0.5537, 0.7264], ["Cl", "4a", 0.2462, 0.7488, 0.0184]], "relaxed_in": "r²SCAN+rVV10", "starting_structure": "a calculated one from the Open Quantum Materials Database"}, "ground_state": {"method": "r²SCAN+rVV10", "program": "dft", "energy_above_hull_meV_per_atom": 0, "magnetic_order": "none"}, "notes_on_the_results": {"notes": ["The conductivity isn't settled, since in displacements as large as thermal motion's at 600 K the cubic forces are 30.3% of the harmonic ones, and we trust force constants of the lattice at rest only up to 30%. The fitted force constants give no imaginary phonon.", "Its phonons' widths are on average 26.5% of their frequencies, counting none as over 100%, where we trust this perturbation theory only up to 8%. Without four-phonon scattering, whose calculated rates are unsure once they are so high, the mean width would be 11.6%. The solution itself came to 0.29 W/(m K), as a mean over directions. That and the figures below may be far off, and count as no values. In our tests, crystals that were too anharmonic mostly came out at 0.4 to 0.9 times their measured conductivities, but CuI at 4 times. The force constants were fitted to the forces in 70 randomly displaced supercells, with Born charges found by perturbation theory with r²SCAN.", "By direction, the solution came to 0.29 W/(m K) along a, 0.27 along b and 0.31 along c.", "The heat capacity is 1.50 MJ/(m³ K). In displacements as large as classical thermal motion's, the cubic forces are 30% of the harmonic ones. The strongest bonds set that figure, which says little of a loosely held atom. Over all the modes, most of which carry little heat, the phonons' widths are on average 26.5% of their frequencies, and would be 11.6% without four-phonon scattering. Four-phonon collisions make 38% of the scattering of those that carry the heat.", "Half of the heat is carried by phonons below 18 cm⁻¹, and nine tenths below 58, in a spectrum that reaches 421 and whose widest gap runs from 173 to 275. Half is carried by free paths of over 2.5 nm, in modes that hold 0.33% of the heat capacity. Half is carried by phonons that are faster than 1.5 km/s, and half by those that live longer than 1.6 ps. These medians follow whichever modes still carry the heat, so more scattering can raise them.", "By frequency, in steps of 20 cm⁻¹ from zero, the shares of the heat are 56, 30, 4, 2, 2 and 1%, with 5% above 120. By branch, counted from the lowest at each wavevector, the first 6 carry 26, 29, 21, 2, 1 and 1%, and the other 114 together 18%.", "These are the 8 modes with the largest shares of the heat on this mesh of 125 wavevectors, each with its number of equivalent wavevectors, its frequency, speed and lifetime, and their joint share: branch 3 at q = (1/5, 0, 0), ×2, 16 cm⁻¹, 2.7 km/s, 3.2 ps, 5.8%; branch 3 at q = (0, 0, 1/5), ×2, 16 cm⁻¹, 2.5 km/s, 2.5 ps, 4.3%; branch 2 at q = (0, 0, 1/5), ×2, 11 cm⁻¹, 1.7 km/s, 5.1 ps, 4.1%; branch 2 at q = (1/5, 0, 1/5), ×4, 14 cm⁻¹, 1.6 km/s, 3.3 ps, 3.9%; branch 3 at q = (0, 1/5, 0), ×2, 21 cm⁻¹, 2.5 km/s, 1.7 ps, 3.8%; branch 2 at q = (1/5, 1/5, 1/5), ×8, 18 cm⁻¹, 1.5 km/s, 1.5 ps, 3.2%; branch 3 at q = (1/5, 1/5, 0), ×4, 25 cm⁻¹, 2.2 km/s, 1.2 ps, 3.1%; branch 1 at q = (0, 1/5, 0), ×2, 12 cm⁻¹, 1.5 km/s, 3.5 ps, 2.9%. The modes nearest Γ also stand for the longer waves that the mesh misses, so their shares, and those of the lowest frequencies, depend on the mesh. The four-phonon rates are sampled at random, so the lifetime and share of a mode that is scattered mostly that way can be far off.", "It would be 10% higher without four-phonon scattering, the same with one isotope of each element, and the same by relaxation times. Tunnelling between modes gives 87% of it, or 0.25 W/(m K), which is left out of the shares of the heat above. Our own correction for the longest sound waves, which phono3py's mesh samples poorly, gives 3% of the conductivity. In grains of 100 nm, whose walls scatter every phonon, it is 0.29 W/(m K), or 100% as much. That includes 0.25 W/(m K) of tunnelling, which was calculated again with the walls' scattering added to the modes' widths. Of the heat in those grains, tunnelling aside, half is carried below 18 cm⁻¹ and nine tenths below 61, and the lowest three branches carry 76%. With tunnelling, the conductivity within such a grain is 0.29 W/(m K) along a, 0.27 along b and 0.31 along c. Tunnelling isn't calculated again for the mean values without four-phonon scattering and with one isotope of each element, but is held at 0.25 W/(m K).", "By the fitted force constants, the lowest optical mode at Γ is 29 cm⁻¹, with 52% of its kinetic energy on Cl (12% on Cl6), 25% on K and 23% on Ga (14% on Ga1); and the lowest mode of the waves that double the cell, at q = (1/2, 0, 0), is 20 cm⁻¹, with 56% of its kinetic energy on Cl (10% on Cl1), 31% on Ga (17% on Ga1 and 14% on Ga2) and 13% on K. Under 40 cm⁻¹ the fit can be off by tens of cm⁻¹, and can hide a weak instability. A mode can be low because its atoms are heavy, so these shares needn't show which atom is held most loosely.", "At 600 K its phonons are strongly damped. Heat then also shifts their frequencies, which is left out, and can change the value by a third or more.", "A separate calculation of its harmonic spectrum, by frozen waves, found no imaginary mode at its own wavevectors.", "The remaining notes are on the crystal's structure and ground state.", "Learned potentials relaxed some other structures of this formula and put them higher, and DFT didn't calculate them, so one may still be lower."]}, "run_times": {"this_property": ["Drawing of randomly displaced supercells: 7 s on 4 vCPUs (AMD EPYC).", "r²SCAN+rVV10 single point, 74 runs: from 8 s (120 atoms, 1 k-point) to 3.0 min (200 atoms, 4 k-points) on 16 vCPUs, summing to 48 min.", "r²SCAN DFPT permittivity and Born charges with their ground state (40 atoms, 12 k-points, further k-points of its own for the field's response): 60 s on 16 vCPUs (Intel Xeon).", "phono3py and FourPhonon, phonon Boltzmann transport with three-phonon scattering and randomly sampled four-phonon processes, after a fit of force constants to given forces (40 atoms, 125 three-phonon q-points): 13 min on 16 vCPUs (AMD EPYC).", "Together these used 17 vCPU-hours."]}}